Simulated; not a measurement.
{"formula": "Ni2TiAl", "space_group": "Fm-3m", "property": "relaxed structure and ground state", "method": {"name": "PBE", "program": "dft", "in_general": "The crystal is relaxed with density functional theory in a plane-wave PAW code, using PBE, a GGA functional, with spin. DFT starts from a learned potential's guess (PET-MAD or PET-OMat) where that lies near the starting structure, and from the starting structure too where the guess goes far. A few collinear magnetic orders are tried wherever a moment survives, and the relaxation keeps the starting symmetry unless such an order lowers it. All this is at 0 K, for perfectly ordered crystals, without zero-point energy, spin–orbit coupling, a Hubbard U or long-range dispersion forces."}, "structure": {"cell": {"a": 5.898}, "sites": [["Ni", "8c", 0.25, 0.25, 0.25], ["Ti", "4a", 0, 0, 0], ["Al", "4b", 0.5, 0.5, 0.5]], "relaxed_in": "PBE", "starting_structure": "a calculated one from the Materials Project", "before_relaxation": {"space_group": "Fm-3m", "cell": {"a": 5.845}, "sites": [["Ni", "8c", 0.25, 0.25, 0.25], ["Ti", "4a", 0, 0, 0], ["Al", "4b", 0.5, 0.5, 0.5]]}}, "values": {"volume_Å3_per_atom": 12.83, "density_g_per_cm3": 6.22, "formation_energy_eV_per_atom": -0.625, "band_gap_eV": 0.0, "magnetic_order": "none"}, "notes_on_the_results": {"notes": ["Relaxed Ni₂TiAl: space group Fm-3m, 4 atoms in the primitive cell, 12.83 Å³ per atom, 6.22 g/cm³", "Neighbours: Ni has 4 Ti at 2.55 Å, 4 Al at 2.55 Å and 6 Ni at 2.95 Å. Ti has 8 Ni at 2.55 Å and 6 Al at 2.95 Å. Al has 8 Ni at 2.55 Å and 6 Ti at 2.95 Å.", "Formation energy: −0.625 eV per atom, from ferromagnetic fcc Ni (space group Fm-3m), hcp Ti (space group P6_3/mmc) and fcc Al (space group Fm-3m).", "Magnetism: no moments. No lower state came from starting with parallel or opposed spins.", "Band gap (PBE): none, so it is a metal. The density of states at the Fermi level, averaged over about 0.1 eV, is 0.90 per eV per atom."]}, "run_times": {"this_calculation": ["PBE single point, 16 runs: from 3 s (4 atoms, 9×9×9 k-mesh, light settings) to 11 s (8 atoms, 432 k-points, spin-polarised, light settings) on 4 vCPUs, summing to 1.8 min.", "PBE relaxation, 2 runs (4 atoms): 6 s (16×16×16 k-mesh, 2 steps) and 7 s (9×9×9 k-mesh, 5 steps) on 4 vCPUs.", "PBE single point with band energies (4 atoms, 1,024 k-points, bands at 145 k-points): 8 s on 4 vCPUs (Intel Xeon).", "Together these used 8.5 vCPU-minutes."]}}